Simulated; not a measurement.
{"formula": "Cd6PdO8", "space_group": "Fm-3m", "property": "orbital make-up of the electronic states", "method": {"name": "r²SCAN, with Löwdin's projections of the states", "program": "our DFT code", "known_error": "In our tests on 61 crystals, our DFT code and VASP agreed within 0.05 eV on a centre and 1 point on a share nine times in ten, but another choice of orbitals often changes a share by 10 to 60% of itself, and typically moves a centre by 0.1 eV, or by 0.3 for an early metal's d and 0.7 for a metal's p."}, "notes": ["Our DFT code projects the states on free atoms' orbitals, made orthogonal by Löwdin's method, and our own script averages over energy, so counts and shares are approximate.", "A shell's centre is the mean energy of the middle 80% of its filled states, over all its element's atoms, and its marks are the means around their 10% and 90% points. Its count includes its share of the bonds, so a formally empty shell has one too.", "What a shell has below the lowest energy that is counted, as in the 2s bands of N, O and F, is left out, so its count can be short.", "In our tests against measurement (in arXiv:1505.05245 and arXiv:2007.11150), r²SCAN put the d states of Zn and Cd 1.6 to 3.2 eV too high.", "Energies are from the valence-band top, and states are counted down to −12 eV, or −17 for Cd 4d. A shell may have gaps between its marks, so its centre is a mean and needn't be a level. Weight in a distant band can pull a mark far out, and the centre too.", "The shares of the highest filled and the lowest empty state are means over any states that are degenerate with them. Those within 0.3 eV can differ, since a flatter band nearby can outweigh that state.", "The remaining notes are on the crystal's structure and ground state.", "The gap of an oxide of Zn, Cd, In or tetravalent Sn in r²SCAN is often half the real one."], "caution": "Some of these results are doubtful; see the notes after them.", "values": {"filled_shells": {"Cd 4d": {"electrons_per_atom": 9.9, "centre_eV": -7.05, "lower_mark_eV": -7.6, "upper_mark_eV": -5.5}, "Pd 4d": {"electrons_per_atom": 7.9, "centre_eV": -3.68, "lower_mark_eV": -5.9, "upper_mark_eV": -0.9}, "O 2p": {"electrons_per_atom": 5.2, "centre_eV": -2.69, "lower_mark_eV": -6.3, "upper_mark_eV": -0.8}}, "shares_within_0.3_eV_of_the_valence_band_top_percent": {"O 2p": 76, "Pd 4d": 12, "Cd 4d": 10, "the rest": 2}, "shares_within_0.3_eV_of_the_conduction_band_bottom_percent": {"O 2p": 8, "the rest": 92}, "shares_of_the_highest_filled_state_percent": {"O 2p": 76, "Pd 4d": 12, "Cd 4d": 11, "the rest": 2}, "shares_of_the_lowest_empty_state_percent": {"O 2p": 2, "the rest": 98}}, "structure": {"cell": {"a": 9.314}, "sites": [["Cd", "24d", 0, 0.25, 0.25], ["Pd", "4a", 0, 0, 0], ["O", "8c", 0.25, 0.25, 0.25], ["O", "24e", 0.217, 0, 0]], "relaxed_in": "r²SCAN", "starting_structure": "a calculated one, made by putting other elements into a structure from the Materials Project or the Crystallography Open Database and relaxing it with the learned potential PET-OMat"}, "ground_state": {"method": "r²SCAN", "program": "our DFT code", "energy_above_hull_meV_per_atom": 0, "magnetic_order": "none"}, "notes_on_the_results": {"notes": ["The rest of the states lies in shells that aren't named, such as most elements' outer s, or in no orbital, as between the atoms. At the conduction-band bottom it is so large that the named shells are a poor description. Most metals' empty p shells aren't projected on, so their neighbours' counts and shares take in part of that weight."]}, "run_times": {"this_property": ["Our DFT code, r²SCAN single point with density of states (15 atoms, 6×6×6 k-mesh, 11×11×11 k-mesh for the density of states): 13 s on 16 vCPUs (Intel Xeon)."]}}